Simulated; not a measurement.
{"material": "amorphous SiO₂/largely crystalline HfO₂ with an oxide layer of 50% Li and 50% U", "family": "dipole layers between amorphous silica and largely crystalline hafnia", "design": {"dopant": "Li", "codopant": "U", "share": 50}, "added_cations_1e14_per_cm2": {"Li": 3.63, "U": 3.63}, "method": "Learned potentials made this structure. NEP89 quenched the two films, and PET-MAD relaxed them, and then, with every mass set to 25 u, melted the middle of the stack at 5000 K, held it at 3200 K for 4.5 ps, cooled it to 1400 K in 9 ps and then to 100 K, and relaxed it. r²SCAN at 500 eV (PAW, Γ point, dipole correction) then relaxed it for up to 12 steps, towards 0.12 eV/Å. Atoms tagged 0 stayed where the potentials put them, and those tagged 2 moved as one body. The undoped stacks' and crystalline oxides' values were calculated beforehand in the DFT code, with the same PAW files. A threshold shift is the vacuum step of a blank, which is the same stack with a layer of HfO₂, less this stack's.", "check_against_measurements": "This method missed its check: for six elements, differences between mean shifts were 0.32 V off, where 0.25 was allowed and predicting no change gives 0.44. That supports a large change's direction, and not its size. The other quantities are unchecked. No measured shift was compared for Li. No measured shift was compared for U.", "limits": "There is no silicon channel, gate metal or fixed charge, and the layer was put at the interface by hand. The potentials have no explicit long-range electrostatics. PET-MAD's energies favour large dipoles more than r²SCAN's do, so it probably exaggerates differences between layers. The slab's free faces can set its gap. The melt's height is fixed by an assumed volume for each oxide, which the added thickness mostly repeats.", "note": "This is one small glass. Its step scatters from glass to glass by 0.6 to 1.2 V, depending on the layer, so only the mean of many is a prediction. A state's shares are as the DFT code divides it among the atoms, and another division would give other shares.", "zero_of_the_shifts": "The blank only adds HfO₂ to HfO₂, which should shift nothing, yet its vacuum step lies 0.26 ± 0.05 V from that of the stack with no layer, for an unknown cause. So the zero of these shifts is unsure by about that much, and those from the blank were mostly more negative than the measured ones.", "threshold_shift_of_all_cells_V": {"mean": -0.603, "standard_error": 0.077, "cells": 122, "mean_from_the_stack_with_no_layer": -0.338}, "r2SCAN": {"vacuum_step_hafnia_less_silica_eV": -0.765, "slab_gap_eV": 1.154, "highest_filled_state_shares": {"Si": 0.0, "O": 0.95, "Hf": 0.05, "Li": 0.0, "U": 0.0}, "lowest_empty_state_shares": {"Si": 0.0, "O": 0.12, "Hf": 0.0, "Li": 0.0, "U": 0.87}, "threshold_shift_V": -1.54, "largest_force_left_eV_per_angstrom": 0.113, "dopants": {"Li": {"effective_coordination_number": 3.09, "oxygen_bond_angstrom": 1.956, "share_of_its_oxygens_on_Si": 0.75, "share_of_its_oxygens_on_Hf": 0.17}, "U": {"effective_coordination_number": 4.56, "oxygen_bond_angstrom": 2.018, "share_of_its_oxygens_on_Si": 0.53, "share_of_its_oxygens_on_Hf": 0.32}}, "Si_O_Si_bridges": 39, "oxygens_on_one_Si": 18, "O_O_bonds": 0}, "structure_from_the_learned_potentials": {"cell_angstrom": [10.5, 10.5, 29.0], "elements": "Si O Si Si Si O O Si O O Si O O O O O Si O Si O O O O Si O Si Si O O O O Si O O O Si Si Si O O O Si Si Si Si O Si O O O O O O Si O O Si O O O O O O O O O Si O O Si O O Hf Hf O O O O Hf O Hf O O O O O O O Hf O O O O Hf Hf O O O Hf Hf O O Hf Hf O O O Hf O O O O O O O Hf Hf O Hf O O O O O O O O Hf O Hf O Hf Hf O O Hf O Hf O Hf O Hf Hf O O O Li O O O U Li Li O O U Li O O O U O O U O O", "tags": "0001010000011000011101010110001101000011101101101010110000110100111010112122212111221112112122221221222122112211222122111122111212112112212211111111111111111111111111", "positions_angstrom": [[4.517, 4.554, 6.233], [3.075, 4.313, 6.926], [4.161, 9.939, 6.25], [6.46, 2.414, 12.525], [8.043, 7.101, 6.316], [4.13, 0.275, 10.292], [4.951, 3.144, 5.577], [3.866, 0.668, 8.731], [1.1, 3.578, 8.593], [8.564, 9.489, 8.682], [5.426, 1.963, 6.594], [9.55, 0.726, 10.773], [0.704, 3.945, 15.95], [9.339, 2.092, 8.321], [1.422, 2.11, 6.486], [8.844, 5.83, 5.719], [1.598, 0.598, 7.066], [7.512, 2.423, 11.262], [3.809, 9.276, 10.923], [7.751, 9.502, 11.33], [9.036, 8.365, 6.378], [8.794, 10.326, 13.694], [6.899, 2.22, 7.159], [2.175, 3.715, 15.292], [2.257, 0.732, 8.545], [7.439, 10.02, 12.865], [9.01, 9.728, 10.302], [7.51, 6.721, 7.813], [4.508, 1.939, 7.948], [8.569, 0.456, 6.424], [1.35, 6.808, 12.199], [1.008, 8.314, 11.482], [5.689, 4.797, 7.34], [4.661, 8.085, 10.222], [2.621, 10.382, 6.031], [6.006, 6.187, 8.112], [9.541, 4.578, 6.435], [8.461, 1.982, 6.94], [7.685, 1.81, 15.65], [5.679, 5.86, 9.682], [10.162, 8.573, 10.601], [9.264, 9.726, 7.214], [6.292, 5.624, 16.327], [5.073, 6.683, 10.929], [1.624, 3.633, 7.04], [5.504, 5.905, 14.888], [9.126, 2.227, 11.423], [5.227, 0.574, 5.779], [6.142, 6.934, 12.119], [0.638, 4.596, 6.176], [0.899, 9.268, 12.796], [5.017, 7.252, 7.391], [2.261, 8.858, 10.62], [2.338, 0.63, 16.172], [9.304, 4.631, 8.068], [4.519, 5.859, 5.242], [5.155, 7.275, 5.765], [0.322, 10.137, 7.259], [3.523, 4.164, 16.056], [3.576, 0.324, 19.627], [6.736, 7.377, 5.381], [3.857, 6.177, 12.011], [4.384, 8.617, 5.344], [4.37, 9.854, 7.89], [10.22, 9.02, 16.423], [9.797, 3.404, 10.522], [2.337, 5.379, 12.278], [8.979, 3.137, 5.918], [4.162, 9.167, 12.494], [10.008, 3.449, 8.953], [5.33, 5.501, 17.632], [2.233, 4.284, 11.192], [3.763, 3.004, 22.238], [2.074, 6.711, 19.585], [9.006, 1.593, 21.752], [3.765, 1.631, 23.712], [2.016, 4.121, 21.936], [9.479, 5.5, 17.648], [0.264, 3.007, 22.233], [2.342, 4.666, 13.82], [5.372, 1.65, 19.61], [2.046, 5.456, 18.026], [5.512, 1.593, 21.752], [3.761, 6.891, 23.683], [0.292, 5.449, 19.835], [9.417, 2.717, 17.862], [5.923, 10.439, 18.72], [2.018, 9.378, 21.924], [5.561, 6.555, 19.584], [3.705, 2.826, 20.132], [7.264, 4.452, 23.756], [9.064, 7.922, 18.204], [3.76, 4.449, 23.758], [0.267, 8.261, 22.204], [5.512, 5.599, 23.322], [9.012, 4.118, 21.941], [1.74, 10.042, 15.092], [3.769, 9.687, 23.742], [9.016, 0.337, 23.33], [0.264, 9.326, 18.482], [5.511, 4.119, 21.946], [0.266, 4.452, 23.751], [7.266, 8.258, 22.208], [3.734, 4.161, 18.135], [0.263, 6.891, 23.676], [5.509, 6.846, 21.73], [6.656, 8.877, 13.731], [9.04, 6.431, 19.631], [5.521, 9.376, 21.927], [2.016, 6.851, 21.726], [7.224, 3.353, 13.652], [7.27, 2.345, 20.04], [7.261, 1.633, 23.713], [0.268, 9.689, 23.742], [0.265, 1.632, 23.703], [9.122, 1.67, 19.504], [3.768, 8.259, 22.206], [7.261, 6.892, 23.684], [9.313, 6.938, 16.283], [3.809, 8.02, 20.082], [3.863, 5.492, 19.755], [9.706, 7.745, 14.346], [9.008, 6.848, 21.726], [7.27, 9.688, 23.747], [7.239, 8.093, 20.076], [5.15, 2.696, 17.982], [0.272, 2.846, 20.061], [2.015, 5.599, 23.314], [7.104, 4.232, 16.183], [7.261, 3.005, 22.239], [3.751, 10.492, 16.671], [7.203, 9.0, 18.277], [9.013, 5.599, 23.317], [0.301, 8.004, 20.069], [7.283, 5.536, 19.681], [5.518, 0.337, 23.331], [2.019, 1.595, 21.75], [0.41, 4.126, 18.172], [9.016, 9.376, 21.925], [2.019, 0.337, 23.328], [0.29, 0.303, 19.84], [1.955, 1.535, 19.586], [3.928, 9.348, 18.349], [5.437, 8.01, 18.055], [5.009, 3.033, 12.418], [1.422, 0.476, 17.572], [6.209, 2.619, 16.541], [2.364, 2.033, 15.283], [8.77, 0.008, 18.279], [2.095, 2.894, 18.134], [5.038, 7.651, 13.749], [0.023, 0.71, 13.374], [4.721, 4.214, 14.007], [7.31, 6.878, 16.45], [10.164, 1.404, 15.378], [8.782, 3.45, 14.996], [3.509, 3.001, 11.392], [3.394, 7.751, 14.712], [7.413, 9.504, 16.241], [9.648, 2.405, 12.943], [8.893, 0.134, 15.878], [2.082, 8.364, 18.218], [9.157, 5.275, 14.8], [1.108, 8.15, 14.579], [0.974, 6.818, 15.916], [6.465, 0.817, 12.928]]}, "structure_after_r2SCAN": {"cell_angstrom": [10.5, 10.5, 29.0], "elements": "Si O Si Si Si O O Si O O Si O O O O O Si O Si O O O O Si O Si Si O O O O Si O O O Si Si Si O O O Si Si Si Si O Si O O O O O O Si O O Si O O O O O O O O O Si O O Si O O Hf Hf O O O O Hf O Hf O O O O O O O Hf O O O O Hf Hf O O O Hf Hf O O Hf Hf O O O Hf O O O O O O O Hf Hf O Hf O O O O O O O O Hf O Hf O Hf Hf O O Hf O Hf O Hf O Hf Hf O O O Li O O O U Li Li O O U Li O O O U O O U O O", "tags": "0001010000011000011101010110001101000011101101101010110000110100111010112122212111221112112122221221222122112211222122111122111212112112212211111111111111111111111111", "positions_angstrom": [[4.517, 4.554, 6.233], [3.075, 4.313, 6.926], [4.161, 9.939, 6.25], [6.413, 2.565, 12.388], [8.043, 7.101, 6.316], [4.149, 0.318, 10.292], [4.951, 3.144, 5.577], [3.866, 0.668, 8.731], [1.1, 3.578, 8.593], [8.564, 9.489, 8.682], [5.426, 1.963, 6.594], [9.517, 0.795, 10.755], [0.692, 4.113, 15.692], [9.339, 2.092, 8.321], [1.422, 2.11, 6.486], [8.844, 5.83, 5.719], [1.598, 0.598, 7.066], [7.459, 2.51, 11.115], [3.795, 9.315, 10.873], [7.673, 9.61, 11.253], [9.036, 8.365, 6.378], [8.778, 10.46, 13.545], [6.899, 2.22, 7.159], [2.178, 3.868, 15.078], [2.257, 0.732, 8.545], [7.389, 10.176, 12.771], [8.971, 9.793, 10.277], [7.51, 6.721, 7.813], [4.508, 1.939, 7.948], [8.569, 0.456, 6.424], [1.377, 6.969, 12.119], [1.011, 8.449, 11.382], [5.689, 4.797, 7.34], [4.697, 8.161, 10.182], [2.621, 10.382, 6.031], [6.006, 6.187, 8.112], [9.541, 4.578, 6.435], [8.461, 1.982, 6.94], [7.752, 1.998, 15.434], [5.681, 5.882, 9.681], [10.129, 8.654, 10.568], [9.264, 9.726, 7.214], [6.334, 5.766, 16.121], [5.109, 6.768, 10.891], [1.624, 3.633, 7.04], [5.515, 5.93, 14.684], [9.055, 2.298, 11.351], [5.227, 0.574, 5.779], [6.185, 7.034, 12.078], [0.638, 4.596, 6.176], [0.948, 9.456, 12.652], [5.017, 7.252, 7.391], [2.265, 8.918, 10.482], [2.435, 0.826, 15.95], [9.304, 4.631, 8.068], [4.519, 5.859, 5.242], [5.155, 7.275, 5.765], [0.322, 10.137, 7.259], [3.525, 4.348, 15.815], [3.639, 0.561, 19.381], [6.736, 7.377, 5.381], [3.889, 6.292, 11.963], [4.384, 8.617, 5.344], [4.37, 9.854, 7.89], [10.333, 9.193, 16.143], [9.795, 3.464, 10.511], [2.337, 5.537, 12.125], [8.979, 3.137, 5.918], [4.052, 9.176, 12.466], [10.008, 3.449, 8.953], [5.363, 5.703, 17.407], [2.236, 4.544, 10.946], [3.821, 3.246, 21.977], [2.121, 6.924, 19.329], [9.064, 1.835, 21.492], [3.823, 1.874, 23.452], [2.073, 4.364, 21.675], [9.496, 5.693, 17.366], [0.322, 3.249, 21.973], [2.319, 4.763, 13.602], [5.43, 1.886, 19.358], [2.081, 5.661, 17.778], [5.569, 1.835, 21.491], [3.818, 7.134, 23.422], [0.322, 5.682, 19.571], [9.466, 2.894, 17.581], [5.989, 10.668, 18.483], [2.076, 9.621, 21.663], [5.596, 6.78, 19.344], [3.753, 3.072, 19.854], [7.321, 4.694, 23.496], [9.104, 8.128, 17.914], [3.818, 4.692, 23.498], [0.324, 8.504, 21.944], [5.569, 5.842, 23.061], [9.07, 4.361, 21.681], [1.901, 10.186, 14.884], [3.827, 9.93, 23.482], [9.074, 0.579, 23.069], [0.333, 9.54, 18.249], [5.569, 4.362, 21.685], [0.323, 4.694, 23.49], [7.324, 8.5, 21.948], [3.764, 4.364, 17.915], [0.32, 7.134, 23.415], [5.567, 7.089, 21.469], [6.584, 9.049, 13.635], [9.075, 6.67, 19.393], [5.578, 9.618, 21.666], [2.073, 7.094, 21.465], [7.198, 3.536, 13.473], [7.332, 2.565, 19.767], [7.318, 1.876, 23.453], [0.325, 9.932, 23.482], [0.323, 1.875, 23.442], [9.179, 1.889, 19.259], [3.825, 8.501, 21.945], [7.318, 7.134, 23.424], [9.311, 7.132, 16.032], [3.876, 8.255, 19.816], [3.895, 5.725, 19.513], [9.813, 7.888, 14.1], [9.065, 7.09, 21.466], [7.328, 9.931, 23.487], [7.315, 8.316, 19.82], [5.184, 2.908, 17.721], [0.317, 3.079, 19.788], [2.073, 5.842, 23.054], [7.186, 4.397, 16.025], [7.318, 3.248, 21.978], [3.858, 10.735, 16.452], [7.247, 9.226, 18.054], [9.071, 5.842, 23.056], [0.342, 8.23, 19.803], [7.326, 5.775, 19.409], [5.576, 0.58, 23.07], [2.077, 1.838, 21.49], [0.44, 4.337, 17.93], [9.073, 9.619, 21.664], [2.076, 0.58, 23.067], [0.358, 0.522, 19.59], [2.015, 1.762, 19.344], [3.996, 9.573, 18.126], [5.505, 8.229, 17.79], [4.964, 3.179, 12.24], [1.487, 0.666, 17.315], [6.268, 2.768, 16.325], [2.401, 2.203, 15.043], [8.842, 0.208, 18.04], [2.122, 3.1, 17.866], [5.055, 7.728, 13.685], [0.045, 0.805, 13.131], [4.634, 4.308, 13.871], [7.309, 7.057, 16.109], [10.271, 1.539, 15.137], [8.811, 3.637, 14.799], [3.531, 3.275, 11.104], [3.48, 7.792, 14.729], [7.518, 9.692, 16.013], [9.565, 2.528, 12.867], [8.986, 0.341, 15.702], [2.146, 8.579, 17.96], [9.127, 5.438, 14.489], [1.199, 8.324, 14.438], [0.985, 6.939, 15.706], [6.426, 0.979, 12.838]]}, "run_times": ["melt and quench of 2 cells with the learned potential PET-MAD, 64 runs (166 atoms): 2,204 to 5,526 s each on 4 vCPUs (AMD EPYC, Intel Xeon).", "r²SCAN relaxation, 127 runs (166 atoms): 460 to 5,782 s each on 16 vCPUs (AMD EPYC, Intel Xeon).", "HSE06 single point, 4 runs (166 atoms): 668 to 1,312 s each on 16 vCPUs (AMD EPYC, Intel Xeon)."]}